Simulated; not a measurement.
{"formula": "Na2Ba3Pd", "space_group": "Cmmm", "property": "optical response and colour of a metal", "method": {"name": "r²SCAN", "program": "dft", "known_error": "In our tests on 21 metals, its reflectance near 633 nm missed the measured one by 4 percentage points in the median, but by 19 to 28 in copper, TiN and AuAl₂, and in an earlier test by 38 in VN."}, "notes": ["The spectrum is that of independent particles, without local fields or spin–orbit coupling. The free electrons' damping isn't calculated, but taken as 0.1 eV. The transitions between bands are smeared by 0.1 eV, and their lifetimes, which would smooth peaks and dips, are left out.", "A reflectance is a flat surface's at normal incidence, and the colour is that of its mirror reflection in daylight. They and ε are means over polarisations. The film is free-standing and has that mean ε, and the sunlight is AM1.5G. The sphere is far smaller than the wavelength, and a value for a range is a mean over photon energy.", "The lowest plasmon is taken as the first energy at which ε₁ rises through zero with an ε₂ under 2, or under 5 if that zero is sharp. The strongest peak of energy loss can lie far higher."], "structure": {"cell": {"a": 6.361, "b": 19.983, "c": 4.515}, "sites": [["Na", "4i", 0, 0.2041, 0], ["Ba", "2a", 0, 0, 0], ["Ba", "4j", 0, 0.3886, 0.5], ["Pd", "2b", 0.5, 0, 0]], "relaxed_in": "r²SCAN", "starting_structure": "a calculated one from the Alexandria database"}, "values": {"unscreened_plasma_energy_of_free_electrons_eV": 2.76, "least_unscreened_plasma_energy_over_polarisations_eV": 2.3, "polarisation_of_plasmon_and_onset": "along c", "lowest_plasmon_eV": 5.97, "interband_onset_eV": null, "reflectance_percent": {"450 nm": 39, "550 nm": 62, "633 nm": 65, "650 nm": 66}, "permittivity_at_633_nm": {"ε1": -6.8, "ε2": 6.1}, "interband_ε2": {"0.5 eV": 37, "0.75 eV": 25, "1 eV": 21, "1.25 eV": 22, "1.5 eV": 14, "2 eV": 5.7, "3 eV": 3.3, "5 eV": 1.6}, "plasmonic_quality_−ε1/ε2_at_633_nm": 1.1, "colour_CIELAB": {"L*": 82, "a*": -5, "b*": 20, "C*": 21}, "sunlight_absorbed_by_an_opaque_piece_percent": 41, "daylight_through_a_10_nm_film_percent": 60, "width_of_hyperbolic_range_eV": 0.0, "absorption_of_a_small_sphere_in_water_um2_per_um3": {"400 to 700 nm": 56, "700 to 1350 nm": 8.0}, "mean_interband_ε2_from_800_to_2500_nm": 23}, "ground_state": {"method": "r²SCAN", "program": "dft", "energy_above_hull_meV_per_atom": 25, "magnetic_order": "none"}, "notes_on_the_results": {"notes": ["The free electrons' plasma energy is 2.76 eV (2.9 along a, 2.3 along b and 3.0 along c). The plasmon is given for light polarised along c, where the crystal conducts best. With the transitions between bands, the lowest plasmon lies at 5.97 eV, where that polarisation's ε₁ rises through zero and ε₂, with the free electrons' part, is 0.94. By axis, the lowest plasmons are: 6.17 eV along a, 5.96 eV (a zero at 0.44 eV is too damped) along b and 5.97 eV along c.", "For light polarised along c, the ε₂ of the transitions between bands is already over 1 at 0.3 eV, the lowest energy that is looked at, so no onset is given. A clear window, in which it stays under 1 just above the plasmon, is looked for only where the plasmon lies under 5 eV.", "At 633 nm, depending on the polarisation, it reflects 61% along a, 69% along b and 65% along c, a contrast of 8 points.", "Between 0.5 and 5 eV, a small sphere of it in water absorbs with its most prominent peak at 4.24 eV, where its cross-section for each volume is 110 μm² per μm³ and ε is −1.8 + 2.7i for the polarisation that absorbs most. The sphere's plasmon needs ε₁ near −3.5 and a small ε₂.", "From 3.11 eV to 3.45 eV, ε₁ is negative for one polarisation and positive for another, and that is the widest of several such stretches. But to count as hyperbolic it has to be larger in size than ε₂ in both, and no such range is 0.05 eV wide. Within that stretch it comes nearest at 3.32 eV, where ε is −1.7 + 3.9i along a, 0.42 + 3.3i along b and −1.3 + 3.0i along c."]}, "run_times": {"this_property": ["r²SCAN single point with independent-particle optics (6 atoms, 240 k-points, 120-point k-mesh for the optics, 128 bands, k·p interpolation between the k-points): 43 s on 4 vCPUs (AMD EPYC)."]}}